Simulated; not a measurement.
{"formula": "Ba4Zr3O10", "space_group": "I4/mmm", "property": "refractive index and optical absorption", "method": {"name": "r²SCAN by independent particles, moved to HSE06's gap, without excitons, local fields, phonons or spin–orbit coupling", "program": "dft", "known_error": "In our tests on 54 crystals with direct gaps over 1.2 eV, it missed the refractive index measured below the gap by 3% on average, while Abbe numbers were about a quarter too high, and absorption near the edge was often only half the measured."}, "notes": ["The remaining notes are on the crystal's structure and ground state.", "The gap in r²SCAN is typically 20 to 30% too narrow, by our tests."], "values": {"refractive_index_at_long_wavelengths": 2.01, "electronic_permittivity": 4.03, "refractive_index_at_589_nm": 2.05, "refractive_index_at_589_nm_by_polarisation": {"across c": 2.04, "along c": 2.06}, "birefringence_at_long_wavelengths": 0.022, "birefringence_at_589_nm": 0.024, "abbe_number": 37, "onset_of_direct_absorption_at_1_per_μm_eV": 5.16, "onset_above_band_gap_eV": 0.47, "onset_of_direct_absorption_at_10_per_μm_eV": 5.62, "direct_absorption_at_589_nm_per_μm": 0, "efficiency_of_an_ideal_solar_cell_0.5_μm_thick_by_direct_absorption_percent": 0.0}, "structure": {"cell": {"a": 4.204, "c": 30.258}, "sites": [["Ba", "4e", 0, 0, 0.2963], ["Ba", "4e", 0, 0, 0.4311], ["Zr", "2a", 0, 0, 0], ["Zr", "4e", 0, 0, 0.1399], ["O", "4c", 0, 0.5, 0], ["O", "4e", 0, 0, 0.0695], ["O", "4e", 0, 0, 0.2089], ["O", "8g", 0, 0.5, 0.139]], "relaxed_in": "r²SCAN", "starting_structure": "a calculated one from the Alexandria database"}, "ground_state": {"method": "r²SCAN", "program": "dft", "energy_above_hull_meV_per_atom": 0, "magnetic_order": "none"}, "notes_on_the_results": {"notes": ["Every transition is moved up by 1.02 eV, which makes the least direct gap 4.89 eV, as in HSE06. The band gap in HSE06 is 4.69 eV, and without phonons nothing is absorbed between the two.", "The transition across r²SCAN's least direct gap, at Γ, is forbidden or nearly so: its Kane energy 2|p|²/m is under 0.01 eV. The first transition at that point whose mean Kane energy is 1 eV or more lies 0.29 eV higher.", "Some polarisation reaches 1 per μm at 5.14 eV, and at 5.26 eV all of them do, a spread of 0.12 eV. By axis, it is first reached at 5.14 eV across c and 5.26 eV along c.", "Up to 12 eV, the mean ε₂, smoothed, has peaks of 5.8 at 7.7 eV, 5.7 at 9.6 eV and 5.7 at 11.0 eV.", "The onsets share the error of HSE06's gap. In our tests on crystals other than halides to which it gave 4 to 6 eV, HSE06 missed 14 measured band gaps by 0.4 eV on average, nearly always too narrow, and 28 edges of absorption by as much, either way."]}, "run_times": {"this_property": ["HSE06 single point with band energies (17 atoms, 25 k-points, bands at 3 k-points): 31 s on 16 vCPUs (AMD EPYC).", "r²SCAN single point with independent-particle optics, 2 runs (17 atoms, 81 k-points): 24 s (1 k-point for the optics, 67 empty bands) and 4.2 min (91 empty bands) on 4 vCPUs (AMD EPYC).", "Together these used 26 vCPU-minutes."]}}